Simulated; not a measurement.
{"formula": "Mg2RuRhAs2", "space_group": "Ibam", "property": "relaxed structure and formation energy", "method": {"name": "r²SCAN", "program": "dft", "known_error": "On compounds other than oxides and halides in our tests, it missed measured formation enthalpies by 0.06 eV per atom and volumes by 1.6% on average. Its competing phases and elements may have used any of our builds. Put on one zero, their energies agreed within 0.13 meV per atom in nine of ten, but about one magnetic run in fifty ended in another state."}, "notes": ["A learned potential took the relaxation's first steps, and DFT finished it. No distortion of lower symmetry was looked for, except any that an order of spins or orbitals brings, so the crystal may be unstable against one.", "The hull is built from a list of measured and predicted phases of these elements, in the same method. Most of those were relaxed by a learned potential and then loosely by DFT, which in a few left the potential's cell as it was.", "In our tests the cohesive energies of 22 transition metals missed by 0.4 eV per atom on average, and a compound carries its elements' errors in proportion.", "The states at the Fermi level are averaged over about 0.1 eV.", "Our list of phases has no other structure of this formula, so none was compared."], "structure": {"cell": {"a": 5.786, "b": 12.12, "c": 5.789}, "sites": [["Mg", "8j", 0.2397, 0.345, 0], ["Ru", "4a", 0, 0, 0.25], ["Rh", "4b", 0.5, 0, 0.25], ["As", "8j", 0.2368, 0.1223, 0]], "relaxed_in": "r²SCAN", "before_relaxation": {"source": "a calculated one from the Alexandria database", "space_group": "Ibam", "cell": {"a": 5.836, "b": 12.258, "c": 5.841}, "sites": [["Mg", "8j", 0.2393, 0.3441, 0], ["Ru", "4a", 0, 0, 0.25], ["Rh", "4b", 0.5, 0, 0.25], ["As", "8j", 0.2364, 0.1218, 0]]}}, "values": {"formation_energy_eV_per_atom": -0.537, "energy_above_hull_meV_per_atom": 83, "cohesive_energy_eV_per_atom": 4.02, "band_gap_eV": 0.0, "states_at_fermi_level_per_eV_per_atom": 0.43, "unenhanced_sommerfeld_coefficient_mJ_per_K2_per_mol_of_atoms": 1.01, "density_g_per_cm3": 6.58, "volume_Å3_per_atom": 16.92, "magnetic_order": "none", "dimensions_of_bonding": 3, "is_polar": false, "nearest_neighbours_Å": {"Ru–As": 2.48, "Rh–As": 2.57, "Mg–As": 2.7}, "neighbours": {"Mg": "5 As at 2.70 to 2.94 Å, 2 Rh at 2.75 Å and 2 Ru at 2.81 Å [1 more As at 3.36 Å]", "Ru": "4 As at 2.48 Å, 4 Mg at 2.81 Å, 2 Rh at 2.89 Å and 2 Ru at 2.89 Å [RuAs₄ tetrahedron, angles 107 to 113°]", "Rh": "4 As at 2.57 Å, 4 Mg at 2.75 Å, 2 Ru at 2.89 Å and 2 Rh at 2.89 Å [RhAs₄ tetrahedron]", "As": "2 Ru at 2.48 Å, 2 Rh at 2.57 Å and 5 Mg at 2.70 to 2.94 Å"}, "shortest_distances_of_other_pairs_Å": {"Mg–Mg": 3.7}, "lowest_mixture_of_other_formulas": [{"formula": "Mg4Rh7As6", "space_group": "Im-3m", "share_of_atoms": 0.405, "formation_energy_eV_per_atom": -0.699, "structure_is_from": "the Materials Project"}, {"formula": "Mg3As2", "space_group": "Ia-3", "share_of_atoms": 0.397, "formation_energy_eV_per_atom": -0.794, "structure_is_from": "the Materials Project"}, {"formula": "Ru", "share_of_atoms": 0.151}, {"formula": "RuAs2", "space_group": "Pnnm", "share_of_atoms": 0.048, "formation_energy_eV_per_atom": -0.451, "structure_is_from": "the Materials Project"}], "energy_above_that_mixture_meV_per_atom": 83}, "notes_on_the_results": {"notes": ["Through its 5 As, Mg shares edges with 8 Mg, 2 Ru and 2 Rh, and corners with 4 Mg (Mg–As–Mg 164°), 6 Ru and 6 Rh. Through its 4 As, Ru shares edges with 4 Mg, 2 Ru and 2 Rh, and corners with 12 Mg and 4 Rh. Through its 4 As, Rh shares edges with 4 Mg, 2 Ru and 2 Rh, and corners with 12 Mg and 4 Ru.", "The formation energy is relative to hcp Mg, hcp Ru, fcc Rh and black As (not its usual form).", "No lower state came from starting with parallel or opposed spins."]}, "run_times": {"relaxation_and_ground_state": ["The learned potential PET-MAD, first guess at the structure, which DFT may not use (12 atoms): 19 s on 4 vCPUs (AMD EPYC).", "r²SCAN single point, 8 runs (12 atoms): from 10 s (144 k-points, light settings) to 31 s (144 k-points, spin-polarised, light settings) on 4 vCPUs (AMD EPYC), summing to 2.8 min.", "r²SCAN single point, 4 runs (24 atoms, spin-polarised, light settings): from 24 s to 33 s (both of those: 72 k-points) on 16 vCPUs (AMD EPYC), summing to 1.9 min.", "r²SCAN relaxation (12 atoms, 200 k-points, 5 steps): 11 s on 16 vCPUs (AMD EPYC).", "r²SCAN single point with band energies (12 atoms, 245 k-points, bands at 171 k-points): 20 s on 16 vCPUs (AMD EPYC).", "Together these used 51 vCPU-minutes."]}}